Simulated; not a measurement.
{"formula": "Mn3Ge", "space_group": "Pm-3m", "property": "phonon-limited electrical resistivity", "method": {"name": "An attempt at harmonic phonons and their coupling to each spin's electrons by linear response in PBEsol, without spin–orbit coupling, and then at the Boltzmann equation with the spins held as they came out, whose result our own script scales to the converged plasma energies", "program": "dft"}, "notes": ["Magnons and disorder of the spins are left out. They add to the resistivity and mix the two spins' currents, the more so the nearer the ordering temperature is, which isn't calculated here.", "These numbers are for spins that are held in order, which can itself make directions differ. If the real crystal orders only below 300 K, or not at all, then at 300 K its current isn't polarised, and any disordered moments may scatter more than the phonons do.", "It's in PBEsol since the DFT code's linear response in r²SCAN doesn't take magnets.", "The remaining notes are on the crystal's structure and ground state.", "A real form can lie above another if it is made at high pressure or temperature. DFT can also misrank two forms, as r²SCAN puts rutile above anatase, and hcp Co above bcc.", "A non-collinear magnetic order, of which none was calculated, may be lower.", "r²SCAN can give a metal moments that are too large, or that the real one lacks, and can choose the wrong order.", "r²SCAN's large moments on Mn made several metals' volumes over 5% too large in our tests."], "caution": "Some of these results are doubtful; see the notes after them.", "values": {"resistivity_300K_microohm_cm": null}, "structure": {"cell": {"a": 3.809}, "sites": [["Mn", "3c", 0, 0.5, 0.5], ["Ge", "1a", 0, 0, 0]], "relaxed_in": "r²SCAN", "starting_structure": "a calculated one from the Materials Project"}, "ground_state": {"method": "r²SCAN", "program": "dft", "energy_above_hull_meV_per_atom": 21, "magnetic_order": "antiferromagnetic"}, "notes_on_the_results": {"notes": ["No value is given. PBEsol loses or turns 41% of its moments, so the response would be of another state than the ground state's. Either state may be the real one.", "The run's numbers follow all the same. They may be far off.", "The DFT code relaxed the crystal again in PBEsol, starting from the ground state's magnetic order, where its volume is 13.9% smaller and its space group becomes P4mm. The moments within its atoms' spheres are 41% smaller than the ground state's. Linear response gave its harmonic phonons and their coupling to each spin's electrons, on a mesh that stands for a supercell 11 Å wide.", "With the spins held as they came out, the Boltzmann equation gives a perfect crystal 76.9 μΩ cm from phonons at 300 K, as the inverse of its mean conductivity. It is 68.5 in the plane of a and b, and 102 along c. The mean free path, weighted by the current, is 2.86 nm. That is so short that a real crystal's resistivity would begin to saturate.", "Carriers, in PBEsol: those of each spin have a plasma energy of 1.62 eV and 0.30 states per eV per atom, with λ = 0.35 and λ_tr = 0.36. λ_tr counts each collision by how much it turns the current.", "The two spins conduct alike along every direction, so the current isn't polarised.", "By Drude's formula, the resistivity is scaled from the plasma energies on the Fermi surface's mesh to the converged ones. On half as many points along each axis of that mesh, it differs by up to 6%. For a spin that carries much of the current, the density of states on the mesh for the Fermi surface is 4% above the converged one, so λ is probably about as much too high. The phonons' own mesh wasn't refined. The phonons were calculated directly at only some of the wavevectors that would double the magnetic cell, so an instability there could be missed. They are only interpolated at q = (0.5, 0, 0), q = (0.5, 0, 0.25), q = (0.5, 0.5, 0) and q = (0.5, 0.5, 0.25) in the reciprocal axes of the cell that it relaxes to, in another space group.", "The remaining notes are on the crystal's structure and ground state.", "Another structure of this formula, one from our own calculations in space group I4/mmm, lies 15 meV per atom below the crystal.", "In its magnetic order, a distortion strains the crystal by up to 1.4% and shifts atoms by up to 0.07 Å, which is averaged out in the structure that is given."], "on_the_method": {"known_error": "It leaves out magnons and disorder of the spins, and in our tests it gave 0.24 to 0.79 times the measured resistivities of seven magnets that are ordered at 300 K, and Fe's current a polarisation of 21%, against 77% measured in a film (arXiv:2412.20531). Those runs had passed the checks that this one failed."}}, "run_times": {"this_property": ["PBEsol single point, 2 runs (8 atoms, spin-polarised): 6 s (72 k-points) and 19 s (968 k-points) on 4 vCPUs.", "PBEsol relaxation, 2 runs (8 atoms, 384 k-points, spin-polarised): 20 s (2 steps) and 45 s (9 steps) on 4 vCPUs (Intel Xeon).", "PBEsol DFPT electron–phonon coupling with its ground state and Boltzmann resistivity (8 atoms, 486 k-points, 18-point q-mesh, 9,216-point fine k- and q-mesh, spin-polarised): 55 min on 60 vCPUs (Intel Xeon).", "Together these used 55 vCPU-hours."]}}